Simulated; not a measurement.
{"formula": "ZrO2", "space_group": "P4_2/nmc", "property": "a dopant's or impurity's charge states, levels and formation energy", "of": {"defect": "Sn on Zr's site"}, "series": ["Guests on Zr's site in ZrO2 (P4_2/nmc)", "Sn on Zr's site in different crystals"], "results": {"r²SCAN": {"method": {"name": "r²SCAN supercell at one k-point, searched from several starting structures in PBEsol, corrected for its size, and set against HSE06's band edges, with the energies of the states that are stable or nearly so from a larger supercell of 144 atoms", "program": "VASP 6.6.1 for the supercells and the alignment of the band edges, and our DFT code for the host's permittivities, gap in HSE06 and competing phases, with our own scripts for the search, the relaxations and the size correction", "known_error": "As it's run here, against 16 measured levels of s and p elements on a site (12 in Si or Ge), this method was 0.09 eV off on average, or 7% of the gap (34% at worst), where guessing mid-gap is 31% off. That passed our mark. It gave no value for 2 more. The tests of the method as it's run here weren't blind: the calculation, and our rules for which values count, were refined after results on those cases had been seen, though nothing was fitted to them. Formation energies were checked only for 8 interstitial 3d metals in Si, and were 0.43 eV (16%) from measured ones on average, and mostly too low.", "formation_energies": "They are VASP's, all lowered by 0.08 eV, which is our DFT code's difference from it on single points at a charge of 0, each with its own elements. That is because VASP's PAW files here are lighter."}, "values": {"host_band_gap_in_HSE06_eV": 5.71, "stable_charges": [0, -2], "further_charges_may_be_stable": true, "transition_levels": [{"charges": "0/-2", "above_valence_band_eV": 4.49, "below_conduction_band_eV": 1.22}], "formation_energy_with_fermi_level_at_valence_band_top_eV": {"0": 0.56, "-1": 5.41, "-2": 9.53}, "formation_energy_with_fermi_level_in_mid_gap_eV": 0.56, "growth_for_these_energies": {"favours_the_defect": "most", "chemical_potentials_from_elements_at_0_K_eV": {"Sn": 0.0, "Zr": -5.55}, "in_equilibrium_with": ["solid SnO₂ from the Materials Project"]}, "capture_of_a_carrier": {"charge_before": -2, "captures": "hole", "zero_phonon_line_eV": 4.12, "relaxation_energy_eV": 1.11, "mean_phonon_energy_meV": 53, "huang_rhys_factor": 21.1, "classical_barrier_to_nonradiative_capture_eV": 2.05, "emission_peak_if_radiative_eV": 3.01, "emission_width_at_300_K_eV": 0.65}}, "bader_charges": {"method": "Bader's partition of r²SCAN's density in our DFT code, on VASP's structures and spins, in units of e. They are usually much smaller than formal charges.", "by_the_cell's_charge": {"+2": {"guest": 2.58, "atom_that_it_replaces": 2.7, "nearest_neighbours": [{"element": "O", "count": 7, "mean_charge": -1.33, "in_the_perfect_crystal": -1.35}]}, "0": {"guest": 2.56, "atom_that_it_replaces": 2.7, "nearest_neighbours": [{"element": "O", "count": 4, "mean_charge": -1.33, "in_the_perfect_crystal": -1.35}]}, "−2": {"guest": 1.59, "atom_that_it_replaces": 2.7, "nearest_neighbours": [{"element": "O", "count": 8, "mean_charge": -1.36, "in_the_perfect_crystal": -1.35}]}}}, "second_code": {"method": "Our DFT code repeated the stable states in r²SCAN as single points on VASP's structures and spins, with its own PAW files and its own energies of the elements. It then searched each for a lower electronic state, with the spin free and the atoms held. The structures, the band edges, any change in a larger supercell and any hydrogen-like estimate are taken from the first calculation, so those aren't checked.", "levels_above_valence_band": {"(0/−2)": {"VASP_eV": 4.49, "dft_eV": 4.49, "difference_as_percent_of_the_gap": 0.1}}, "formation_energy_from_the_elements_in_mid_gap": {"VASP_eV": 6.2, "dft_eV": 6.11, "difference_as_percent": -1.3}, "search_by_charge": {"+2": "It found no state more than 0.05 eV lower.", "0": "It found no state more than 0.05 eV lower.", "−2": "It found no state more than 0.05 eV lower."}}, "g0w0": {"method": "Our DFT code ran G₀W₀ from r²SCAN, without spin–orbit coupling, on the host's own cell, with a k-mesh of 4×4×3, and on the defect's closed shells, with the supercell's 60 sites and one k-point. A closed shell's quasiparticle gives the level with the atoms held, and our own code corrects that for the cell's size, taking its charge as a point. VASP's energy of the relaxation that follows is added where an electron leaves, and subtracted where one arrives. A level that takes several electrons at once is the mean of its steps. These levels weren't converged in the cell's size or checked against measurements, and a d or f level can depend strongly on the functional from which G₀W₀ starts.", "host's_gap_eV": 6.01, "levels": {"(0/−2)": {"r²SCAN's_level_as_percent_of_HSE06's_gap": 79, "G₀W₀'s_level_above_its_valence_band_eV": 4.53, "as_percent_of_its_gap": 75, "steps": [{"from_charge": 0, "to_charge": -1, "G₀W₀'s_level_with_the_atoms_held_eV": 5.88, "r²SCAN's_relaxation_energy_eV": 0.84}, {"from_charge": -2, "to_charge": -1, "G₀W₀'s_level_with_the_atoms_held_eV": 2.89, "r²SCAN's_relaxation_energy_eV": 1.11, "change_in_a_larger_supercell_eV": 0.01}]}}}}, "HSE06": {"method": {"name": "HSE06 supercell at one k-point, with the atoms relaxed from where r²SCAN left them after a search in PBEsol, and corrected for its size, with r²SCAN's changes of energy in a larger supercell of 144 atoms", "program": "Our DFT code, after the semilocal runs in VASP 6.6.1, with our own scripts for the search, the relaxations and the size correction", "known_error": "As it's run here, against 18 measured levels of s and p elements on a site (13 in Si or Ge), this method was 0.08 eV off on average, or 9% of the gap (36% at worst), and mostly too high, where guessing mid-gap is 32% off. That passed our mark. The tests of the method as it's run here weren't blind: the calculation, and our rules for which values count, were refined after results on those cases had been seen, though nothing was fitted to them."}, "values": {"host_band_gap_eV": 5.71, "stable_charges": null, "transition_levels": [{"charges": "+2/0", "above_valence_band_eV": null, "below_conduction_band_eV": null}, {"charges": "0/-2", "above_valence_band_eV": 4.41, "below_conduction_band_eV": 1.3}]}}, "DD-RSH-CAM": {"method": {"name": "DD-RSH-CAM supercell at one k-point, with the atoms relaxed from where r²SCAN left them after a search in PBEsol, and corrected for its size, with r²SCAN's changes of energy in a larger supercell of 144 atoms", "program": "Our DFT code, after the semilocal runs in VASP 6.6.1, with our own scripts for the search, the relaxations and the size correction", "known_error": "As it's run here, against 16 measured levels of s and p elements on a site (13 in Si or Ge), this method was 0.10 eV off on average, or 10% of the gap (42% at worst), and mostly too high, where guessing mid-gap is 31% off. That passed our mark. It gave no value for 2 more. The tests of the method as it's run here weren't blind: the calculation, and our rules for which values count, were refined after results on those cases had been seen, though nothing was fitted to them."}, "values": {"host_band_gap_eV": 6.64, "stable_charges": null, "transition_levels": [{"charges": "+2/0", "above_valence_band_eV": null, "below_conduction_band_eV": null}, {"charges": "0/-2", "above_valence_band_eV": 5.03, "below_conduction_band_eV": 1.61}]}}}, "agreement": "This defect has no settled list of stable charges in HSE06 or DD-RSH-CAM, so the functionals aren't compared on those, or on whether it has donor or acceptor levels. The one level that can be compared is (0/−2): r²SCAN, HSE06 and DD-RSH-CAM put it 79%, 77% and 76% of the way up their gaps, and differ by 3% of the gap. Levels that aren't settled in HSE06 and DD-RSH-CAM are left out of this comparison, and may differ more. These results aren't independent: the hybrids start from r²SCAN's structures and spins, or from each other's, and try no other charge, and r²SCAN takes HSE06's band edges.", "formation_energy_from_the_elements_in_mid_gap": {"about": "The guest comes from its element at 0 K, and any atom that it replaces returns to its own, so no compound limits their chemical potentials. The Fermi level is in the middle of HSE06's gap, and each method has its own lowest charge there. The elements have r²SCAN's structures and magnetic orders in each method, but for weak moments and moves worth under 0.05 eV, and any change that r²SCAN found in a larger supercell is added in each. Unless it's noted otherwise, the r²SCAN and rev-vdW-DF2 values are VASP's, shifted by our DFT code's difference from it on single points in r²SCAN. The HSE06 value comes from the same code and supercells as its levels, with no dispersion forces. The rev-vdW-DF2 value comes from single points in VASP on r²SCAN's structures and spins, at each charge within 0.5 eV of the lowest in r²SCAN. HSE06's and rev-vdW-DF2's formation energies haven't been checked against measurements. HSE06's value rests on elemental Zr, and a hybrid is poorly suited to a metal with partly filled d bands.", "r²SCAN": {"program": "VASP, shifted towards our DFT code", "charge": 0, "energy_eV": 6.11}, "HSE06": {"program": "our DFT code", "charge": 0, "energy_eV": 6.22, "by_charge_with_fermi_level_at_valence_band_top_eV": {"0": 6.22, "−2": 15.03}}, "rev-vdW-DF2": {"program": "VASP, shifted towards our DFT code", "charge": 0, "energy_eV": 5.89}, "agreement": {"on_the_sign": "they agree", "spread_eV": 0.33, "spread_as_percent_of_the_mean_size": 5}}, "explaining_quantities": {"about": "These are for the first supercell, and the charges that came out stable, except those whose energy is only an estimate. Each functional relaxes from the last one's structure, and stops once it's predicted to gain under 8 meV more (16 in r²SCAN, after its first step), so distances may be a few hundredths of an Å off its own minimum, or still the last one's. One k-point can split bonds that should be equal, by as much as 6% for a soft centre in a narrow gap, and so a splitting of that size doesn't show a real distortion. A guest's move off its site may be false too. Orbitals are Kohn–Sham ones at the supercell's one k-point, which misses the band edges, and count from that functional's own valence-band top with no correction for the cell's charge, so they aren't transition levels. The nearest atoms needn't all be bonded.", "host_band_edges_on_r²SCAN's_structure_with_the_mean_potentials_aligned": {"r²SCAN": {"valence_band_top_eV": 0.0, "conduction_band_bottom_eV": 4.59}, "HSE06": {"valence_band_top_eV": -0.72, "conduction_band_bottom_eV": 4.99}}, "host_static_permittivity_in_r²SCAN_principal_values": [18.0, 76.2, 76.2], "r²SCAN": {"moments_and_shares": "within VASP's atomic spheres", "nearest_atoms_of_the_replaced_atom_Å": {"O": [2.08, 2.08, 2.08, 2.08, 2.39, 2.39, 2.39, 2.39]}, "by_charge": {"+2": {"is_settled": false, "nearest_atoms_Å": {"O": [2.01, 2.01, 2.04, 2.04, 2.35, 2.38, 2.4, 3.42]}, "guest_off_its_site_Å": 0.08, "largest_move_of_a_host_atom_Å": 1.22, "the_cell's_moment_μB": 0, "highest_filled_orbital": {"eV": 0.01, "percent_on_the_guest": 0}, "lowest_empty_orbital": {"eV": 4.08, "percent_on_the_guest": 2}}, "0": {"no_atom_moved_in_this_functional": true, "nearest_atoms_Å": {"O": [2.02, 2.02, 2.02, 2.02, 2.48, 2.49, 2.5, 2.5]}, "guest_off_its_site_Å": 0.01, "largest_move_of_a_host_atom_Å": 0.11, "the_cell's_moment_μB": 0, "highest_filled_orbital": {"eV": -0.08, "percent_on_the_guest": 0}, "lowest_empty_orbital": {"eV": 4.56, "percent_on_the_guest": 28}}, "-2": {"no_atom_moved_in_this_functional": true, "nearest_atoms_Å": {"O": [2.33, 2.33, 2.33, 2.33, 2.5, 2.5, 2.5, 2.51]}, "guest_off_its_site_Å": 0.0, "largest_move_of_a_host_atom_Å": 0.26, "the_cell's_moment_μB": 0, "highest_filled_orbital": {"eV": 2.67, "percent_on_the_guest": 43}, "lowest_empty_orbital": {"eV": 4.76, "percent_on_the_guest": 0}}}}, "HSE06": {"moments_and_shares": "Hirshfeld's and Voronoi's, in our DFT code", "nearest_atoms_of_the_replaced_atom_Å": {"O": [2.07, 2.07, 2.07, 2.07, 2.4, 2.4, 2.4, 2.4]}, "by_charge": {"+2": {"is_settled": false, "nearest_atoms_Å": {"O": [2.0, 2.01, 2.03, 2.04, 2.39, 2.4, 2.43, 3.43]}, "guest_off_its_site_Å": 0.07, "largest_move_of_a_host_atom_Å": 1.23, "the_cell's_moment_μB": 0, "highest_filled_orbital": {"eV": 0.0, "percent_on_the_guest": 0}, "lowest_empty_orbital": {"eV": 5.61, "percent_on_the_guest": 8}}, "0": {"is_settled": false, "nearest_atoms_Å": {"O": [2.0, 2.0, 2.0, 2.0, 2.5, 2.5, 2.51, 2.52]}, "guest_off_its_site_Å": 0.01, "largest_move_of_a_host_atom_Å": 0.12, "the_cell's_moment_μB": 0, "highest_filled_orbital": {"eV": -0.1, "percent_on_the_guest": 0}, "lowest_empty_orbital": {"eV": 5.73, "percent_on_the_guest": 21}}, "-2": {"is_settled": false, "nearest_atoms_Å": {"O": [2.35, 2.35, 2.35, 2.35, 2.52, 2.52, 2.53, 2.53]}, "guest_off_its_site_Å": 0.0, "largest_move_of_a_host_atom_Å": 0.29, "the_cell's_moment_μB": 0, "highest_filled_orbital": {"eV": 2.79, "percent_on_the_guest": 36}, "lowest_empty_orbital": {"eV": 5.88, "percent_on_the_guest": 0}}}}, "DD-RSH-CAM": {"moments_and_shares": "Hirshfeld's and Voronoi's, in our DFT code", "nearest_atoms_of_the_replaced_atom_Å": {"O": [2.06, 2.06, 2.06, 2.06, 2.41, 2.41, 2.41, 2.41]}, "by_charge": {"+2": {"is_settled": false, "nearest_atoms_Å": {"O": [1.98, 1.99, 2.02, 2.03, 2.41, 2.41, 2.45, 3.45]}, "guest_off_its_site_Å": 0.06, "largest_move_of_a_host_atom_Å": 1.24, "the_cell's_moment_μB": 0, "highest_filled_orbital": {"eV": -0.03, "percent_on_the_guest": 0}, "lowest_empty_orbital": {"eV": 6.64, "percent_on_the_guest": 12}}, "0": {"is_settled": false, "nearest_atoms_Å": {"O": [1.99, 1.99, 1.99, 1.99, 2.51, 2.52, 2.53, 2.53]}, "guest_off_its_site_Å": 0.01, "largest_move_of_a_host_atom_Å": 0.12, "the_cell's_moment_μB": 0, "highest_filled_orbital": {"eV": -0.1, "percent_on_the_guest": 0}, "lowest_empty_orbital": {"eV": 6.72, "percent_on_the_guest": 20}}, "-2": {"is_settled": false, "nearest_atoms_Å": {"O": [2.35, 2.35, 2.35, 2.35, 2.53, 2.53, 2.53, 2.53]}, "guest_off_its_site_Å": 0.0, "largest_move_of_a_host_atom_Å": 0.3, "the_cell's_moment_μB": 0, "highest_filled_orbital": {"eV": 3.11, "percent_on_the_guest": 37}, "lowest_empty_orbital": {"eV": 6.83, "percent_on_the_guest": 0}}}}}, "structure": {"host": {"relaxed_in": "r²SCAN", "relaxed_by": "our DFT code", "origin_choice": 2, "cell": {"a": 3.601, "c": 5.227}, "sites": [["Zr", "2a", 0.75, 0.25, 0.75], ["O", "4d", 0.25, 0.25, 0.0532]], "starting_structure": "a calculated one from the Materials Project"}, "defect_in_r²SCAN": {"supercell_vectors_Å": [[3.601, 7.202, -5.227], [3.601, 7.202, 5.227], [7.202, -3.601, -5.227]], "the_16_nearest_atoms_from_the_guest_by_charge_Å": {"+2, not settled": [["O", 1.74, 0.01, -1.0], ["O", -1.81, 0.02, -0.88], ["O", -0.24, 1.68, 1.13], ["O", -0.24, -1.68, 1.15], ["O", -0.01, -1.81, -1.49], ["O", -0.02, 1.83, -1.51], ["O", 1.78, 0.03, 1.61], ["O", -1.87, 0.0, 2.87], ["Zr", 1.77, 1.69, -2.56], ["Zr", 3.57, 0.03, 0.06], ["Zr", -0.08, -3.58, 0.04], ["Zr", -0.07, 3.61, 0.05], ["Zr", 1.78, -1.88, -2.51], ["Zr", -1.83, 1.81, -2.54], ["Zr", 1.73, -1.71, 2.7], ["Zr", -1.85, -1.81, -2.55]], "0": [["O", -1.74, 0.0, -1.02], ["O", 0.0, 1.75, 1.02], ["O", 0.01, -1.75, 1.02], ["O", 1.74, 0.0, -1.02], ["O", -1.89, 0.0, 1.61], ["O", 1.9, 0.0, 1.61], ["O", 0.0, 1.9, -1.62], ["O", 0.0, -1.91, -1.62], ["Zr", 0.0, 3.59, -0.03], ["Zr", -3.59, -0.01, 0.01], ["Zr", 0.01, -3.59, -0.03], ["Zr", 3.6, 0.0, 0.01], ["Zr", 1.81, 1.8, 2.61], ["Zr", -1.81, -1.8, 2.61], ["Zr", -1.82, 1.8, 2.62], ["Zr", -1.8, 1.81, -2.63]], "-2": [["O", 0.0, 1.99, 1.21], ["O", 1.99, 0.0, -1.21], ["O", 0.0, -1.99, 1.21], ["O", -1.99, 0.0, -1.21], ["O", 1.92, -0.01, 1.61], ["O", 0.0, 1.92, -1.6], ["O", -0.01, -1.92, -1.61], ["O", -1.92, 0.01, 1.61], ["Zr", 0.02, 3.59, -0.04], ["Zr", 3.59, -0.02, 0.04], ["Zr", -0.02, -3.59, -0.04], ["Zr", -3.59, 0.02, 0.05], ["Zr", 1.8, -1.75, -2.63], ["Zr", 1.75, 1.8, 2.63], ["Zr", -1.81, 1.75, -2.63], ["Zr", -1.75, -1.81, 2.63]]}}}, "notes": {"on all the methods": ["Charges from +2 to −2 were calculated, in a supercell of 60 atoms whose images lie 9.6 Å apart. There, at one mean-value k-point, away from Γ, VASP relaxed 49 defect structures with PBEsol, and then, with r²SCAN, the best at each charge that the defect held. A relaxation stops, often at its first step in the second functional, once it is predicted to gain under 4 meV more in the first or 8 meV in the second (16 after its first step), and that gain is counted. One that runs out of steps may have up to 50 meV left. The size correction (after Kumagai and Oba) uses a static permittivity of 18 to 76 by axis. Of the structures in PBEsol, 24 began from random distortions, at charges of +2, 0, −1 and −2, and ten of these came to no usable end. Where PBEsol left other forms near the best there, the lowest few were relaxed in r²SCAN too. Last, three in PBEsol began from the best structure of a nearby charge. That stage, with its finds carried to nearby charges, lowered the first supercell's own state by 0.06 eV at +2.", "An electron that might trap itself beside it wasn't sought.", "This Sn has no valence electron left to give once the defect's charge is 0, so at +2 the further holes are on the host's atoms.", "Only the nearest neighbours are listed, so longer bonds may be left out.", "Every value leaves out spin–orbit coupling, which in r²SCAN hardly changes the host's gap.", "The host was relaxed with its symmetry kept. On a coarser k-mesh that both codes took, VASP's gap with the supercell's PAW files differs from our DFT code's in HSE06 by +0.002 eV (+0.0%), and in DD-RSH-CAM by +0.007 eV (+0.1%).", "DD-RSH-CAM's share of exact exchange comes from the electronic permittivity in r²SCAN, and wasn't made self-consistent. Fitted to the screening in the random-phase approximation on r²SCAN's bands, its inverse range is 1.49 Å⁻¹.", "The search can still miss a lower structure. In 91 settled defects of a random sample, twelve further random starting structures at each charge that they held lowered the least energy at some Fermi level by over 0.1 eV in 11, in r²SCAN's first supercell. The median of those falls was 0.4 eV (17% of the gap), and the largest 1.9 eV. Counting unstable charges too, 27 of 424 states fell by over 0.1 eV. This record's values include no such further random structures.", "At a charge of +2, the stage with random starts replaced the search's earlier state, for a gain of under 0.5 eV. That earlier state didn't go on to any larger supercell or hybrid, where it could be the lower. ", "To scale any error here, 0.1 eV is 1.8% of this crystal's gap in HSE06. The tests and other runs of ours that the methods' notes cite mostly used earlier builds of the programs."], "on r²SCAN": ["Aligned by the mean electrostatic potential, HSE06's valence-band top lies 0.72 eV below r²SCAN's, and its conduction-band bottom 0.40 eV above r²SCAN's, whose gap is 4.59 eV with the supercell's settings. Unless it is said below, a deep level stays put while those edges move, so its depth changes by that edge's shift.", "With r²SCAN, VASP also relaxed the states that are stable or nearly so in a larger supercell, of 144 atoms whose images lie 12.7 Å apart, and corrected them likewise. That changed their energies by −0.14 eV at +2, +0.01 eV at 0, +0.01 eV at −1 and +0.03 eV at −2. The results include those changes, while the structures and the relaxation that follows a capture are the first cell's. Any other charge takes the change of the nearest one that was repeated. Counting from the valence-band top, the first cell alone gave (+2/0) at 1.25 eV; (0/−2) at 4.48 eV. Not all of that is settled.", "The level (0/−2) takes more than one electron at once (negative U), and there the charge −1 lies 0.36 eV higher.", "At a charge of 0, it has 8 O at 2.02 to 2.50 Å, where Zr had 8 O at 2.07 to 2.40 Å. At a charge of +2, it has 7 O at 2.01 to 2.40 Å, where Zr had 8 O at 2.07 to 2.40 Å (of which 1 O is now 3.42 Å away), and one O atom has moved 1.2 Å away from the defect's site, and two O have formed a bond of 1.48 Å. At a charge of −2, it has 8 O at 2.33 to 2.51 Å, where Zr had 8 O at 2.07 to 2.40 Å.", "At a charge of −2 the defect can capture a hole from the valence-band top, which frees 4.12 eV. The atoms then move, by 2.4 amu^½ Å in mass-weighted distance, and give 1.11 eV to phonons, so the emission peaks at 3.01 eV. Of that relaxation, 0.36 eV is the correction for the cell's size, mostly for the ions' polarisation beyond it. The motion and its forces are only those within the cell. By the forces that set off that motion, the phonons' mean energy is 53 meV, and so the Huang–Rhys factor is 21. That makes the band 0.57 eV wide at half its height in the cold, and 0.65 eV at 300 K. The two states' parabolas cross 2.0 eV up, which is the classical barrier to capture without light. Any error in HSE06's gap passes into these energies. This capture is at the level (−1/−2), 4.12 eV above the valence-band top and 1.59 eV below the conduction-band bottom. That isn't among the levels above, since the state at a charge of −1 misses being stable by 0.36 eV where it comes nearest. In that state, with one unpaired electron and 41% of the atoms' spin on one Sn, it has 8 O at 2.17 to 2.48 Å, where Zr had 8 O at 2.07 to 2.40 Å. Stiff modes rule the phonons' mean energy, so the Huang–Rhys factor is a lower bound. The hole is taken from its band's edge, though by this method it first traps itself in this crystal, by 0.48 eV, which would lower the zero-phonon line by as much. In our tests of an earlier version of this method in GaN, emission peaks were 0.15 to 0.9 eV too low, or 4 to 26% of its gap.", "At a charge of +2, but for the move of the valence-band top to HSE06's, holes are bound hardly more deeply than in the perfect crystal, if at all, and may lie on the host. So that charge isn't counted. Whether a charge more positive than 0 is stable isn't known, since that turns on an energy that this method can't give.", "These numbers aren't settled, and are only for information. With the Fermi level at the valence-band top, the formation energy came out at −2.09 eV at a charge of +2 and −0.02 eV at +1. Counted from the valence-band top, the runs put the level (+2/0) at 1.33 eV.", "O₂ is taken as no richer than at 1000 K and 1 bar, and all else is at 0 K. With the Fermi level less than 0.94 eV below the conduction-band bottom its energy is below zero, so it would form until it had pushed the Fermi level back.", "HSE06 often makes so wide a gap too narrow, by a few tenths of an eV or, in the widest, by over 2 eV, so levels may lie further from one edge or both than is given, and one just inside the true gap may be missed. The edges' error also passes into the formation energies of charged states, and of those with a shallow or localised carrier.", "The chemical potentials rest on energies at 0 K in r²SCAN, by our DFT code, of the elements, the host and any competing phases, each relaxed within its symmetry and searched for lower magnetic states in small cells. Those phases were picked from lists of known and predicted crystals by earlier calculations and learned potentials' estimates, so one may have been missed. Unmeasured cells that seem to be only the host with a little of the guest weren't counted.", "The formation energy depends only on the difference between the two chemical potentials, and other pairs may give the same.", "Between the charges +2 and 0 this Sn's Bader charge changes by only 0.02 e, so the carriers that make that difference probably lie mostly on the host's atoms."], "on HSE06": ["Our DFT code then relaxed the perfect cell and five of the defect's structures in HSE06, on the same lattice. The perfect cell's atoms moved by up to 0.02 Å, which gained 0.02 eV, and the defect's structures were given the same moves beforehand. The valence-band top and the gap of 5.71 eV are HSE06's by our DFT code for the crystal's own cell, whose atoms were relaxed likewise, but on a k-mesh and with its symmetry kept. That hardly changed the gap.", "The study in r²SCAN has these doubts. At a charge of +2, but for the move of the valence-band top to HSE06's, holes are bound hardly more deeply than in the perfect crystal, if at all, and may lie on the host. So that charge isn't counted. Whether a charge more positive than 0 is stable isn't known, since that turns on an energy that this method can't give. The hybrid started only from its structures, so a level beside a charge of +2 isn't settled here either.", "At each structure's end our DFT code searched for a lower electronic state, with the net spin free. The atoms were held in that search, so it can miss a state that is lower only once they have moved. For the states that count it found none more than 0.03 eV lower.", "With r²SCAN, VASP also relaxed the states that are stable or nearly so in a larger supercell, of 144 atoms whose images lie 12.7 Å apart, and corrected them likewise. That changed their energies by −0.14 eV at +2, +0.01 eV at 0, +0.01 eV at −1 and +0.03 eV at −2. HSE06 wasn't run in that cell, and its energies at those charges are given the same changes. Any other charge takes the change of the nearest one that was repeated.", "As the Fermi level rises through the gap, the defect's charge seems to go from +2 to 0, then −2. (+2/0) isn't settled, and came out 1.47 eV above the valence-band top and 4.24 eV below the conduction-band bottom. It takes more than one electron at once (negative U), and there the charge +1 lies 0.91 eV higher. (0/−2) lies 4.41 eV above the valence-band top and 1.30 eV below the conduction-band bottom. It takes more than one electron at once (negative U), and there the charge −1 lies 0.47 eV higher.", "Counting from the valence-band top, the study from r²SCAN's energies, in the same gap, has (+2/0) at 1.33 eV; (0/−2) at 4.48 eV. Not all of that study's levels are settled.", "At a charge of 0, it has 8 O at 2.00 to 2.52 Å, where Zr had 8 O at 2.07 to 2.41 Å. At a charge of +2, it has 7 O at 2.00 to 2.43 Å, where Zr had 8 O at 2.07 to 2.41 Å (of which 1 O is now 3.43 Å away), and one O atom has moved 1.2 Å away from the defect's site, and two O have formed a bond of 1.45 Å. At a charge of −2, it has 8 O at 2.35 to 2.53 Å, where Zr had 8 O at 2.07 to 2.41 Å.", "The defect's own relaxation in HSE06 gained 0.05 eV at +2, 0.02 eV at +1, 0.01 eV at 0, 0.01 eV at −1 and 0.02 eV at −2.", "The following capture's numbers are only for information, and aren't settled, since one of its two states isn't counted as stable. At a charge of −2 the defect can capture a hole from the valence-band top, which frees 3.93 eV. The atoms then move, by 2.5 amu^½ Å in mass-weighted distance, and give 1.27 eV to phonons, so the emission peaks at 2.67 eV. Of that relaxation, 0.36 eV is the correction for the cell's size, mostly for the ions' polarisation beyond it. The motion and its forces are only those within the cell. By the forces that set off that motion, the phonons' mean energy is 57 meV, and so the Huang–Rhys factor is 22. That makes the band 0.63 eV wide at half its height in the cold, and 0.71 eV at 300 K. The two states' parabolas cross 1.4 eV up, which is the classical barrier to capture without light. Any error in HSE06's gap passes into these energies. This capture is at the level (−1/−2), 3.93 eV above the valence-band top and 1.77 eV below the conduction-band bottom. That isn't among the levels above, since the state at a charge of −1 misses being stable by 0.47 eV where it comes nearest. In that state, with one unpaired electron and 36% of the atoms' spin on one Sn, it has 8 O at 2.16 to 2.50 Å, where Zr had 8 O at 2.07 to 2.41 Å.", "HSE06 often makes so wide a gap too narrow, by a few tenths of an eV or, in the widest, by over 2 eV, so levels may lie further from one edge or both than is given, and one just inside the true gap may be missed.", "At a charge of +2, some of the holes are in a bond between the host's own O atoms. In HSE06 the lowest such bond that we found in the perfect crystal, calculated likewise, has its own level (+2/0) 1.36 eV above the valence-band top."], "on DD-RSH-CAM": ["Our DFT code then relaxed the perfect cell and five of the defect's structures in DD-RSH-CAM, on the same lattice. The perfect cell's atoms moved by up to 0.03 Å, which gained 0.08 eV, and the defect's structures were given the same moves beforehand. The valence-band top and the gap of 6.64 eV are DD-RSH-CAM's by our DFT code for the crystal's own cell, whose atoms were relaxed likewise, but on a k-mesh and with its symmetry kept. That widened the gap by 0.03 eV. DD-RSH-CAM's share of exact exchange falls from 100% at short range to 20% at long range, which is the inverse of the crystal's electronic permittivity, and is half way between at 0.3 Å. Where a band edge is made of d levels whose shell isn't full, DD-RSH-CAM's gap can be far too wide: by 1 to 3 eV in the monoxides from MnO to NiO (Liu et al., 2020, J. Phys.: Condens. Matter 32, 015502). In our tests it is 0.7 eV too wide in TiO₂, whose shell is empty, and in LiCoO₂, whose cobalt has no moment, it is 6.5 eV where HSE06 gives 4.2.", "The study in r²SCAN has these doubts. At a charge of +2, but for the move of the valence-band top to HSE06's, holes are bound hardly more deeply than in the perfect crystal, if at all, and may lie on the host. So that charge isn't counted. Whether a charge more positive than 0 is stable isn't known, since that turns on an energy that this method can't give. The hybrid started only from its structures, so a level beside a charge of +2 isn't settled here either.", "At each structure's end our DFT code searched for a lower electronic state, with the net spin free. The atoms were held in that search, so it can miss a state that is lower only once they have moved. For the states that count it found none more than 0.03 eV lower.", "With r²SCAN, VASP also relaxed the states that are stable or nearly so in a larger supercell, of 144 atoms whose images lie 12.7 Å apart, and corrected them likewise. That changed their energies by −0.14 eV at +2, +0.01 eV at 0, +0.01 eV at −1 and +0.03 eV at −2. DD-RSH-CAM wasn't run in that cell, and its energies at those charges are given the same changes. Any other charge takes the change of the nearest one that was repeated.", "As the Fermi level rises through the gap, the defect's charge seems to go from +2 to 0, then −2. (+2/0) isn't settled, and came out 2.08 eV above the valence-band top and 4.55 eV below the conduction-band bottom. It takes more than one electron at once (negative U), and there the charge +1 lies 0.77 eV higher. (0/−2) lies 5.03 eV above the valence-band top and 1.61 eV below the conduction-band bottom. It takes more than one electron at once (negative U), and there the charge −1 lies 0.50 eV higher.", "Counting from the valence-band top, the study from r²SCAN's energies, in HSE06's gap of 5.7 eV, has (+2/0) at 1.33 eV; (0/−2) at 4.48 eV. That puts (+2/0) 4.38 eV and (0/−2) 1.22 eV below HSE06's conduction-band bottom. Not all of that study's levels are settled.", "At a charge of 0, it has 8 O at 1.99 to 2.53 Å, where Zr had 8 O at 2.06 to 2.42 Å. At a charge of +2, it has 7 O at 1.98 to 2.45 Å, where Zr had 8 O at 2.06 to 2.42 Å (of which 1 O is now 3.45 Å away), and one O atom has moved 1.2 Å away from the defect's site, and two O have formed a bond of 1.42 Å. At a charge of −2, it has 8 O at 2.35 to 2.53 Å, where Zr had 8 O at 2.06 to 2.42 Å.", "The defect's own relaxation in DD-RSH-CAM gained 0.08 eV at +2, 0.06 eV at +1, 0.02 eV at 0, 0.01 eV at −1 and 0.05 eV at −2.", "At a charge of +2, some of the holes are in a bond between the host's own O atoms. In DD-RSH-CAM the lowest such bond that we found in the perfect crystal, calculated likewise, has its own level (+2/0) 1.98 eV above the valence-band top."]}, "run_times": ["HSE06 single point, with a search for lower states, in our DFT code (60 atoms): 186 s on 8 vCPUs (AMD EPYC).", "HSE06 relaxation, with a search for lower states, in our DFT code, 6 runs (60 atoms): 112 to 629 s each on 8 vCPUs (AMD EPYC).", "HSE06 band edges of the host in our DFT code (6 atoms): 7 s on 16 vCPUs (AMD EPYC).", "HSE06 relaxation of the host's own cell in our DFT code (6 atoms): 18 s on 8 vCPUs (AMD EPYC).", "HSE06 band edges of the host in our DFT code (6 atoms): 16 s on 8 vCPUs (AMD EPYC).", "DD-RSH-CAM single point, with a search for lower states, in our DFT code (60 atoms): 276 s on 8 vCPUs (AMD EPYC).", "DD-RSH-CAM relaxation, with a search for lower states, in our DFT code, 6 runs (60 atoms): 160 to 909 s each on 8 vCPUs (AMD EPYC).", "DD-RSH-CAM band edges of the host in our DFT code (6 atoms): 8 s on 16 vCPUs (AMD EPYC).", "DD-RSH-CAM relaxation of the host's own cell in our DFT code (6 atoms): 31 s on 8 vCPUs (Intel Xeon).", "DD-RSH-CAM band edges of the host in our DFT code (6 atoms): 13 s on 8 vCPUs (AMD EPYC).", "HSE06 single point, with a search for lower states, in our DFT code (60 atoms): 16 s on one H200.", "HSE06 single point of a reference in our DFT code, 2 runs (2 atoms): 22 to 41 s each on 8 vCPUs (AMD EPYC).", "r²SCAN single point, with a search for lower states, in our DFT code, 4 runs (60 atoms): 27 to 42 s each on 8 vCPUs (AMD EPYC, Intel Xeon).", "r²SCAN single point of a reference in our DFT code, 2 runs (2 atoms): 3 to 8 s each on 8 vCPUs (AMD EPYC).", "G₀W₀ of the host in our DFT code (6 atoms): 6 s on 16 vCPUs (AMD EPYC).", "G₀W₀ of a doped supercell in our DFT code, 2 runs (60 atoms): 39 to 79 s each on 16 vCPUs (AMD EPYC)."]}